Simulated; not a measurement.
{"material": "amorphous SiO₂/largely crystalline HfO₂ with an oxide layer of 75% Gd and 25% Th", "family": "dipole layers between amorphous silica and largely crystalline hafnia", "design": {"dopant": "Gd", "codopant": "Th", "share": 25}, "added_cations_1e14_per_cm2": {"Gd": 5.44, "Th": 1.81}, "method": "Learned potentials made this structure. NEP89 quenched the two films, and PET-MAD relaxed them, and then, with every mass set to 25 u, melted the middle of the stack at 5000 K, held it at 3200 K for 4.5 ps, cooled it to 1400 K in 9 ps and then to 100 K, and relaxed it. r²SCAN in VASP at 420 eV (PAW, Γ point, dipole correction) then relaxed it for up to 12 steps, towards 0.12 eV/Å. Atoms tagged 0 stayed where the potentials put them, and those tagged 2 moved as one body. A threshold shift is the vacuum step of a blank, which is the same stack with a layer of HfO₂, less this stack's. The learned potential is poor for open 4f shells, so it melted Y in place of Gd, and only the DFT relaxation tells the two apart. There Gd is trivalent, with its 4f electrons held in the core, so their levels are left out of the gap. Our DFT code has no PAW file of Eu, Gd or Yb with 4f in the core, so VASP calculated these cells. The undoped ones are our DFT code's.", "check_against_measurements": "This method missed its check: for six elements, differences between mean shifts were 0.32 V off, where 0.25 was allowed and predicting no change gives 0.44. That supports a large change's direction, and not its size. The other quantities are unchecked. Measured with Gd alone, in other stacks: about −0.35 V from a cap of unknown dose, though +0.11 V without the gate's silicon overlayer (Caraveo-Frescas et al., Applied Physics Letters, 2012). No measured shift was compared for Th.", "limits": "There is no silicon channel, gate metal or fixed charge, and the layer was put at the interface by hand. The potentials have no explicit long-range electrostatics. PET-MAD's energies favour large dipoles more than r²SCAN's do, so it probably exaggerates differences between layers. The slab's free faces can set its gap. The melt's height is fixed by an assumed volume for each oxide, which the added thickness mostly repeats.", "note": "This is one small glass. Its step scatters from glass to glass by 0.6 to 1.2 V, depending on the layer, so only the mean of many is a prediction. A state's shares are of its weight inside VASP's PAW spheres, and another division would give other shares.", "zero_of_the_shifts": "The blank only adds HfO₂ to HfO₂, which should shift nothing, yet its vacuum step lies 0.26 ± 0.05 V from that of the stack with no layer, for an unknown cause. So the zero of these shifts is unsure by about that much, and those from the blank were mostly more negative than the measured ones.", "threshold_shift_of_all_cells_V": {"mean": -0.355, "standard_error": 0.073, "cells": 128, "mean_from_the_stack_with_no_layer": -0.09}, "r2SCAN": {"vacuum_step_hafnia_less_silica_eV": -1.732, "slab_gap_eV": 4.299, "highest_filled_state_shares": {"Si": 0.01, "O": 0.95, "Hf": 0.01, "Gd": 0.03, "Th": 0.01}, "lowest_empty_state_shares": {"Si": 0.0, "O": 0.14, "Hf": 0.86, "Gd": 0.0, "Th": 0.0}, "threshold_shift_V": -0.67, "largest_force_left_eV_per_angstrom": 0.105, "dopants": {"Gd": {"effective_coordination_number": 5.81, "oxygen_bond_angstrom": 2.303, "share_of_its_oxygens_on_Si": 0.35, "share_of_its_oxygens_on_Hf": 0.65}, "Th": {"effective_coordination_number": 5.16, "oxygen_bond_angstrom": 2.317, "share_of_its_oxygens_on_Si": 0.25, "share_of_its_oxygens_on_Hf": 0.67}}, "Si_O_Si_bridges": 43, "oxygens_on_one_Si": 10, "O_O_bonds": 0}, "structure_from_the_learned_potentials": {"cell_angstrom": [10.5, 10.5, 29.0], "elements": "Si O O O O O Si Si Si O O Si O O O O Si O Si O O Si Si O O O Si O O Si O O Si Si O Si O Si O O Si Si Si O O O O O Si O O O O O O O O O Si O O O Si O Si O Si O O O Si O Hf Hf Hf O O O O O O O O O O O O Hf Hf Hf O O Hf Hf Hf O Hf Hf O Hf Hf O O O O O Hf O O O Hf Hf O Hf O O O Hf O Hf O O O O O O O O Hf O O O O O O Hf Hf Hf O Hf O O O O O O Gd O O O Gd O O O Gd Gd Gd Th Th O O O O O Gd", "tags": "111000101110100101011000000101000111100011001001010100101011011010010101222211222112211111121122212121211122111121112212211112222212212122211122111111111111111111111", "positions_angstrom": [[9.437, 5.861, 11.143], [9.005, 5.308, 9.701], [5.754, 0.996, 10.265], [1.648, 9.165, 5.447], [3.771, 7.743, 5.069], [7.476, 1.032, 5.71], [6.284, 2.483, 13.765], [8.667, 5.42, 8.123], [4.725, 4.41, 12.204], [9.373, 1.865, 12.163], [5.556, 3.575, 11.048], [5.131, 8.196, 5.856], [9.025, 7.116, 14.246], [7.151, 5.95, 8.003], [3.136, 3.356, 7.012], [5.42, 5.762, 12.637], [9.757, 3.975, 6.101], [9.418, 4.617, 12.18], [4.71, 3.02, 6.984], [3.414, 2.244, 10.445], [2.012, 4.2, 9.278], [0.182, 9.459, 6.063], [2.316, 7.725, 5.765], [6.136, 0.165, 7.732], [9.752, 8.157, 5.726], [8.655, 4.036, 7.289], [6.038, 0.501, 6.173], [0.041, 0.614, 10.113], [9.465, 2.635, 5.296], [2.377, 3.471, 10.7], [4.958, 1.707, 6.046], [1.26, 6.576, 5.346], [10.224, 6.617, 5.911], [1.007, 7.953, 11.774], [7.566, 3.454, 13.393], [4.982, 2.408, 10.074], [6.238, 9.079, 10.001], [5.891, 5.716, 7.014], [1.317, 1.88, 8.314], [0.708, 3.971, 6.818], [5.515, 10.213, 9.159], [9.174, 3.249, 12.986], [0.189, 0.71, 8.473], [9.818, 6.382, 7.482], [3.866, 9.482, 11.793], [0.458, 9.828, 7.639], [9.933, 0.17, 5.347], [3.847, 10.088, 9.24], [9.016, 1.282, 6.064], [10.184, 8.782, 12.3], [6.062, 6.858, 5.84], [1.037, 2.829, 11.296], [9.345, 1.273, 7.684], [4.539, 5.926, 7.906], [3.666, 7.571, 9.761], [2.402, 7.455, 7.376], [1.972, 7.785, 13.02], [9.585, 5.311, 5.173], [0.341, 1.356, 11.563], [6.574, 1.087, 13.072], [4.741, 8.423, 7.427], [1.649, 8.884, 10.582], [8.918, 8.051, 12.945], [5.104, 2.772, 8.529], [3.251, 9.044, 10.366], [5.697, 9.625, 5.35], [1.774, 3.389, 7.883], [3.154, 4.453, 11.755], [5.662, 4.224, 6.415], [8.364, 6.948, 11.793], [3.788, 7.325, 8.182], [1.176, 0.698, 12.79], [4.372, 4.423, 23.491], [7.872, 9.676, 23.509], [6.122, 1.759, 22.394], [7.872, 0.644, 22.117], [2.595, 7.116, 20.354], [0.459, 9.959, 18.516], [6.123, 8.381, 23.878], [4.373, 3.17, 21.906], [7.876, 8.425, 21.924], [4.127, 10.06, 17.248], [3.387, 1.352, 14.765], [6.12, 5.57, 23.924], [6.118, 0.324, 23.93], [6.062, 1.832, 20.19], [4.669, 2.09, 17.895], [2.222, 9.358, 17.233], [4.328, 8.089, 19.745], [7.681, 8.406, 19.76], [6.141, 7.139, 20.301], [4.372, 0.643, 22.109], [9.818, 6.166, 18.427], [0.966, 3.225, 19.699], [4.371, 9.677, 23.506], [0.871, 0.644, 22.11], [0.872, 4.424, 23.496], [7.652, 3.217, 19.74], [4.374, 8.422, 21.923], [5.035, 8.61, 16.113], [7.87, 4.423, 23.495], [0.16, 5.259, 16.852], [2.622, 0.327, 23.927], [7.684, 2.055, 18.085], [4.481, 7.149, 17.976], [2.772, 4.235, 18.853], [2.623, 7.013, 22.403], [9.618, 3.131, 23.87], [5.779, 9.519, 19.52], [4.6, 4.679, 16.517], [4.227, 2.71, 15.963], [1.1, 8.46, 19.858], [9.625, 8.383, 23.88], [6.093, 0.545, 18.304], [5.924, 4.324, 19.45], [9.588, 2.102, 20.155], [7.872, 5.898, 22.111], [9.621, 1.762, 22.398], [0.213, 5.013, 19.732], [9.623, 7.014, 22.404], [2.624, 5.572, 23.924], [0.294, 2.507, 17.921], [2.8, 9.416, 19.33], [9.657, 7.586, 20.164], [2.609, 2.074, 20.294], [2.623, 3.131, 23.862], [0.867, 3.171, 21.912], [9.623, 0.326, 23.931], [2.622, 1.76, 22.393], [7.871, 3.171, 21.909], [1.148, 7.453, 18.06], [9.622, 5.571, 23.924], [0.873, 5.896, 22.11], [8.113, 10.21, 19.016], [0.872, 8.422, 21.922], [9.575, 0.857, 18.204], [0.872, 9.678, 23.505], [6.122, 7.014, 22.403], [6.121, 3.129, 23.863], [4.292, 3.108, 19.661], [8.415, 4.612, 18.481], [8.018, 7.236, 18.182], [4.373, 5.896, 22.106], [2.622, 8.384, 23.876], [9.273, 1.065, 16.179], [0.394, 6.562, 11.135], [2.833, 9.574, 13.857], [3.019, 8.022, 15.889], [7.784, 9.15, 13.285], [4.943, 3.399, 13.555], [9.201, 3.538, 16.513], [2.354, 3.509, 15.917], [9.991, 3.194, 14.373], [1.44, 10.288, 15.719], [6.362, 5.696, 17.66], [6.002, 9.742, 12.059], [7.625, 0.182, 14.992], [7.131, 5.926, 14.173], [2.548, 5.577, 16.973], [6.214, 7.04, 15.797], [5.056, 9.287, 14.27], [7.533, 4.748, 15.925], [6.258, 2.111, 15.349], [6.629, 9.916, 16.682], [1.258, 1.778, 14.888]]}, "structure_after_r2SCAN": {"cell_angstrom": [10.5, 10.5, 29.0], "elements": "Si O O O O O Si Si Si O O Si O O O O Si O Si O O Si Si O O O Si O O Si O O Si Si O Si O Si O O Si Si Si O O O O O Si O O O O O O O O O Si O O O Si O Si O Si O O O Si O Hf Hf Hf O O O O O O O O O O O O Hf Hf Hf O O Hf Hf Hf O Hf Hf O Hf Hf O O O O O Hf O O O Hf Hf O Hf O O O Hf O Hf O O O O O O O O Hf O O O O O O Hf Hf Hf O Hf O O O O O O Gd O O O Gd O O O Gd Gd Gd Th Th O O O O O Gd", "tags": "111000101110100101011000000101000111100011001001010100101011011010010101222211222112211111121122212121211122111121112212211112222212212122211122111111111111111111111", "positions_angstrom": [[9.349, 5.796, 11.108], [8.946, 5.184, 9.69], [5.65, 0.933, 10.229], [1.648, 9.165, 5.447], [3.771, 7.743, 5.069], [7.476, 1.032, 5.71], [6.155, 2.398, 13.687], [8.667, 5.42, 8.123], [4.646, 4.36, 12.199], [9.227, 1.881, 11.986], [5.488, 3.532, 11.046], [5.131, 8.196, 5.856], [9.04, 7.124, 14.143], [7.151, 5.95, 8.003], [3.136, 3.356, 7.012], [5.371, 5.69, 12.662], [9.757, 3.975, 6.101], [9.321, 4.611, 12.218], [4.71, 3.02, 6.984], [3.347, 2.235, 10.414], [1.975, 4.211, 9.275], [0.182, 9.459, 6.063], [2.316, 7.725, 5.765], [6.136, 0.165, 7.732], [9.752, 8.157, 5.726], [8.655, 4.036, 7.289], [6.038, 0.501, 6.173], [0.009, 0.602, 10.089], [9.465, 2.635, 5.296], [2.313, 3.461, 10.69], [4.958, 1.707, 6.046], [1.26, 6.576, 5.346], [10.224, 6.617, 5.911], [0.879, 7.937, 11.563], [7.398, 3.4, 13.28], [4.923, 2.37, 10.058], [6.116, 9.002, 9.911], [5.891, 5.716, 7.014], [1.317, 1.88, 8.314], [0.708, 3.971, 6.818], [5.427, 10.174, 9.093], [9.008, 3.186, 12.905], [0.189, 0.71, 8.473], [9.818, 6.382, 7.482], [3.674, 9.558, 11.688], [0.458, 9.828, 7.639], [9.933, 0.17, 5.347], [3.752, 10.089, 9.124], [9.016, 1.282, 6.064], [10.054, 8.767, 12.092], [6.062, 6.858, 5.84], [0.974, 2.82, 11.289], [9.345, 1.273, 7.684], [4.539, 5.926, 7.906], [3.628, 7.586, 9.752], [2.402, 7.455, 7.376], [1.86, 7.755, 12.782], [9.585, 5.311, 5.173], [0.234, 1.363, 11.525], [6.434, 1.006, 12.987], [4.741, 8.423, 7.427], [1.516, 8.856, 10.364], [8.848, 8.017, 12.82], [5.104, 2.772, 8.529], [3.121, 9.069, 10.256], [5.697, 9.625, 5.35], [1.774, 3.389, 7.883], [3.086, 4.448, 11.741], [5.662, 4.224, 6.415], [8.262, 6.887, 11.714], [3.788, 7.325, 8.182], [0.974, 0.665, 12.781], [4.116, 4.02, 23.301], [7.616, 9.273, 23.32], [5.866, 1.356, 22.205], [7.616, 0.241, 21.927], [2.351, 6.758, 20.174], [0.218, 9.617, 18.402], [5.868, 7.978, 23.689], [4.117, 2.767, 21.717], [7.62, 8.022, 21.734], [3.914, 9.759, 17.201], [3.21, 1.176, 14.697], [5.864, 5.168, 23.734], [5.863, -0.078, 23.741], [5.811, 1.449, 20.037], [4.465, 1.791, 17.735], [2.006, 9.078, 17.13], [4.078, 7.773, 19.599], [7.439, 8.066, 19.6], [5.896, 6.766, 20.098], [4.116, 0.24, 21.919], [9.564, 5.823, 18.287], [0.748, 2.873, 19.534], [4.115, 9.274, 23.316], [0.616, 0.241, 21.92], [0.616, 4.022, 23.307], [7.376, 2.864, 19.597], [4.118, 8.02, 21.733], [4.798, 8.364, 15.978], [7.614, 4.02, 23.305], [-0.112, 4.91, 16.74], [2.366, -0.076, 23.737], [7.449, 1.725, 17.949], [4.195, 6.862, 17.834], [2.536, 3.871, 18.75], [2.368, 6.61, 22.214], [9.362, 2.728, 23.68], [5.553, 9.164, 19.404], [4.383, 4.45, 16.43], [4.076, 2.517, 15.849], [0.843, 8.094, 19.693], [9.369, 7.981, 23.69], [5.836, 0.208, 18.204], [5.662, 3.942, 19.345], [9.346, 1.721, 19.981], [7.616, 5.496, 21.921], [9.365, 1.359, 22.209], [-0.007, 4.65, 19.55], [9.367, 6.611, 22.215], [2.368, 5.169, 23.734], [0.106, 2.14, 17.77], [2.539, 9.07, 19.223], [9.405, 7.2, 20.022], [2.367, 1.681, 20.121], [2.367, 2.729, 23.672], [0.611, 2.768, 21.723], [9.367, -0.076, 23.741], [2.366, 1.357, 22.203], [7.615, 2.768, 21.72], [0.874, 7.116, 17.908], [9.366, 5.169, 23.735], [0.618, 5.493, 21.921], [7.875, 9.865, 18.877], [0.616, 8.019, 21.733], [9.35, 0.518, 18.107], [0.616, 9.275, 23.316], [5.867, 6.611, 22.213], [5.865, 2.726, 23.674], [4.033, 2.743, 19.507], [8.142, 4.303, 18.423], [7.816, 6.95, 18.016], [4.117, 5.493, 21.916], [2.366, 7.981, 23.687], [9.083, 0.772, 16.08], [0.284, 6.514, 11.002], [2.66, 9.509, 13.768], [2.804, 7.811, 15.754], [7.659, 9.04, 13.18], [4.786, 3.284, 13.509], [8.856, 3.19, 16.438], [2.184, 3.295, 15.849], [9.753, 3.021, 14.316], [1.261, 10.077, 15.672], [6.099, 5.439, 17.594], [5.852, 9.638, 11.971], [7.39, -0.027, 14.92], [7.136, 5.87, 14.119], [2.298, 5.305, 16.886], [6.019, 6.856, 15.697], [4.903, 9.136, 14.182], [7.344, 4.604, 15.844], [6.138, 2.011, 15.273], [6.383, 9.641, 16.586], [1.006, 1.61, 14.947]]}, "run_times": ["melt and quench of 2 cells with the learned potential PET-MAD, 64 runs (165 atoms): 2,091 to 6,829 s each on 4 vCPUs (AMD EPYC, Intel Xeon).", "r²SCAN relaxation in VASP, 128 runs (165 atoms): 1,042 to 4,880 s each on 16 vCPUs (AMD EPYC, Intel Xeon).", "HSE06 single point in VASP, 4 runs (165 atoms): 1,781 to 2,546 s each on 16 vCPUs (AMD EPYC)."]}